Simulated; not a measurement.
{"formula": "FeGa2S4", "space_group": "I-4", "property": "band gap", "method": {"name": "HSE06, without phonons or spin–orbit coupling", "program": "dft", "known_error": "In our tests on 44 magnetic insulators of 3d metals, HSE06 missed the measured gap, mostly an edge of absorption, by 0.7 eV on average, and was usually too wide."}, "notes": ["Whether the gap is direct is judged in the zone of the magnetic cell, which is twice as large as the crystal's primitive cell and folds its bands.", "HSE06 can open a false gap in a magnetic chalcogenide, pnictide or intermetallic compound of V, Cr, Fe, Co or Ni that is really a metal, or make a real gap far too wide: in one of our tests three times the measured one.", "Excitations within a partly filled d shell can absorb light far below this gap.", "The remaining notes are on the crystal's structure and ground state.", "r²SCAN can choose the wrong magnetic order, or give one to a crystal that really has none."], "caution": "The crystal's structure or ground state is in some doubt; see the notes after the results.", "structure": {"cell": {"a": 5.389, "c": 10.209}, "sites": [["Fe", "2a", 0, 0, 0], ["Ga", "2b", 0, 0, 0.5], ["Ga", "2c", 0, 0.5, 0.25], ["S", "8g", 0.252, 0.2553, 0.8716]], "relaxed_in": "r²SCAN", "starting_structure": "a calculated one from the Alexandria database"}, "values": {"band_gap_eV": 2.96, "gap_type": "indirect", "least_direct_gap_eV": 3.05}, "ground_state": {"method": "r²SCAN", "program": "dft", "energy_above_hull_meV_per_atom": 9, "band_gap_eV": 0.65, "magnetic_order": "antiferromagnetic"}, "notes_on_the_results": {"notes": ["The remaining notes are on the crystal's structure and ground state.", "The crystal lies 9 meV per atom above another structure of this formula, one from our own calculations in space group P-42m."]}, "run_times": {"this_property": ["HSE06 single point with band energies (14 atoms, 30 k-points, bands at 5 k-points, spin-polarised): 57 s on 16 vCPUs (AMD EPYC)."]}}